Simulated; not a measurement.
{"formula": "CoNiPt6", "space_group": "P4/mmm", "property": "magnetic moments under pressure", "method": {"name": "r²SCAN, from cells of slightly less and more volume with the shape and atoms relaxed, at 0 K", "program": "dft", "known_error": "In our tests of r²SCAN on three strongly magnetic metals, the net moment's fall with pressure was within 12% of the measured one in two of them, but three times too small in YFe₂, and in 29 crystals whose d ln m/d ln V was 1 or more, another meta-GGA found no magnetic order in half, and typically differed by a factor of two in the rest."}, "notes": ["The values leave out spin–orbit coupling.", "The remaining notes are on the crystal's structure and ground state.", "r²SCAN puts the magnetic metals Cr, Fe and Co too low in energy beside many of their compounds, so one that has been made can seem unstable, most of all where that element is among its competing phases.", "r²SCAN can give a metal moments that are too large, or that the real one lacks, and can choose the wrong order."], "caution": "Some of these results are doubtful; see the notes after them.", "values": {"log_moment_slope_with_log_volume": 1.25, "hydrostatic_bulk_modulus_GPa": 246}, "structure": {"cell": {"a": 3.858, "c": 7.723}, "sites": [["Co", "1a", 0, 0, 0], ["Ni", "1b", 0, 0, 0.5], ["Pt", "1c", 0.5, 0.5, 0], ["Pt", "1d", 0.5, 0.5, 0.5], ["Pt", "4i", 0, 0.5, 0.2499]], "relaxed_in": "r²SCAN", "starting_structure": "a calculated one from the Alexandria database"}, "ground_state": {"method": "r²SCAN", "program": "dft", "energy_above_hull_meV_per_atom": 7, "magnetic_order": "ferromagnetic"}, "notes_on_the_results": {"notes": ["Those differ slightly, which adds to the error of any difference between the runs, and can by itself fail a check.", "With 2% less and more volume (steps of 0.02 in ln V), and the shape and atoms relaxed, in the same magnetic order, the pressure changes by +5.17 and −4.65 GPa, which is a bulk modulus of 246 GPa. Each 1% of volume changes a by 0.33% and c by 0.34%.", "The integral of the spin density's size, which is 0.64 μB per atom, changes by −2.62% when squeezed and by +2.40% when stretched, so d ln m/d ln V is 1.25. The net moment changes by −0.122 and +0.111 μB per formula unit.", "Its elastic constants didn't settle whether the structure is mechanically stable, and these results are for it with its symmetry kept."]}, "run_times": {"this_property": ["r²SCAN relaxation in a fixed cell, 3 runs (8 atoms, 810 k-points, spin-polarised): from 18 s (1 step) to 27 s (3 steps) on 16 vCPUs, summing to 71 s.", "r²SCAN relaxation in a fixed cell, 4 runs (8 atoms, 810 k-points, spin-polarised): from 50 s (1 step) to 1.7 min (3 steps) on 16 vCPUs, summing to 4.7 min.", "Together these used 93 vCPU-minutes."]}}